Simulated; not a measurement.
{"step": "CH2CHCHCH* + O* → CH2CHCHC* + OH*", "face": "Ru(10-11)", "about": "Part of a network of reactions for the thermal atomic layer deposition of Ru on itself. The slab was cut from the crystal at rev-vdW-DF2's lattice (a = 2.711, c = 4.276 Å), and is 6.5 Å thick, with its lowest 50% of atoms held. In rev-vdW-DF2 its surface energy is 10% above that of the lowest face that was tried, (0001). In rev-vdW-DF2's tests of this slab with Cl, CO and an adatom, a finer k-mesh than the energies' moved an energy of adsorption by up to 0.02 eV (1.0%), a wider cell (where the site was the same) by 0.008 eV (0.4%), and more held layers by 0.09 eV (4.8%), where the percentages are of those energies' mean size.", "method": "Plane-wave PAW DFT in our DFT code. rev-vdW-DF2 made the structures and vibrations, from starts that learned potentials proposed, and r²SCAN+rVV10, optB88-vdW and RPBE are single points on those structures. optB88-vdW is close kin to rev-vdW-DF2, so their agreement shows little, and RPBE has no dispersion, so it binds large fragments too weakly. A star marks what is adsorbed. Each fragment is alone in its cell on a clean face, where a film that grows is crowded and rough. Energies are electronic, with no zero-point energy unless they say so. The slab is Ru56, with its lowest 28 atoms held, in a cell of 0.93 nm² by 22.5 Å, with a dipole correction. Its k-mesh is 2×2 shifted for structures and 3×3 for energies, which are extrapolated from a Gaussian smearing of 0.2 eV. Each energy had a search for lower electronic states. rev-vdW-DF2's also tested for a magnet, and the other methods have spin only where it found one. Wavenumbers are with the slab held still, so by the reduced mass the stretch of a bond to one of its atoms is too low, by up to about half where that atom is much the lighter. Reactants and products are each at their lowest found, and apart, from runs that aren't among those timed here. Atoms count as bonded within 1.22 times the sum of their covalent radii plus 0.1 Å, and hollows of different stacking aren't told apart.", "search": "The learned potential PET-MAD began 18 scans and 40 guesses with the bonds half made, and refined the lowest, which it also tried at 24 other places. Another learned potential climbed from 32 copies of the lowest tops. DFT tried 1 of the lowest paths, and a lower one may exist. Moves between sites and conformers are taken to be faster than the step. One calculator jumped between all these structures, which is the likely cause of any warning on its trajectory's energy.", "known_errors": ["Against 15 barriers of small molecules on Ru, Rh, Ir and NiAl, derived from measurements (three are those of functionals that match molecular beams, one of them RPBE), the mean absolute error was 0.41 eV (46% of the mean size) in rev-vdW-DF2, 0.50 (55%) in r²SCAN+rVV10, 0.35 (39%) in optB88-vdW and 0.16 (18%) in RPBE. On average rev-vdW-DF2 put the 7 from the gas 0.56 eV (77%) too low, the 5 splittings on the surface 0.29 eV (31%) too low and the 3 recombinations 0.28 eV (22%) too high. In rev-vdW-DF2, 29 differences between them of over 0.2 eV (0.87 on average) were 58% off, and 86% had the right sign. So rev-vdW-DF2 missed our pass mark (0.2 eV and 25%, with differences under 50% off and 85% right in sign). RPBE met it. Trends between faces are barely tested. No measured case had a halogen, a precursor or a large ligand, or was on Mo or a silicide.", "A random 162 steps were searched again on PET-MAD alone, about three times as hard and from another seed. In rev-vdW-DF2 its top was over 0.1 eV lower (about 14% of a typical barrier) in 24, and that much higher in 11. Only 10 of the lower ones were converged saddles that lead to the products, and those were at most 0.5 eV lower.", "As a test of the program alone, VASP made r²SCAN+rVV10 single points on the same structures for 1099 steps of smaller fragments without spin. Its barriers differed from our DFT code's by a mean 0.004 eV (0.6% of their mean size), and by at most 0.03."], "outcome": "The top is a saddle that was converged on DFT's forces, with a negative curvature along its mode. DFT relaxations from its two sides gave the structures before and after it. Those could stop at 0.05 eV/Å, so either may be a shelf and no true minimum.", "top_above_the_reactants_eV": {"rev-vdW-DF2": 1.13, "r²SCAN+rVV10": 1.24, "optB88-vdW": 1.09, "RPBE": 1.06, "range": "0.18 eV, 16% of their mean size (0.15 eV without RPBE)"}, "reaction_energy_eV": {"rev-vdW-DF2": -0.08, "r²SCAN+rVV10": -0.15, "optB88-vdW": -0.02, "RPBE": -0.01, "range": "0.14 eV, of values near zero (0.13 eV without RPBE)", "signs": "too near zero to tell"}, "rates": {"about": "By transition-state theory, at kT/h over the highest in free energy of the top and the two sides, with no tunnelling, diffusion or count of equivalent paths. Where two fragments meet, a constant is per site, and is to be multiplied by both coverages. The adsorbate's atoms vibrate harmonically on a rigid slab, with imaginary modes and those under 50 cm⁻¹ raised to that, which understates the entropy of what is loosely bound.", "°C": [200, 300, 400], "forward": {"rev-vdW-DF2_zero_point_change_to_the_top_eV": -0.12, "rev-vdW-DF2_prefactor_over_the_top_at_300_°C_per_s": "1.1e+13", "log10_rate_constant_per_s": {"rev-vdW-DF2": [2.2, 4.2, 5.5], "r²SCAN+rVV10": [1.0, 3.2, 4.7], "optB88-vdW": [2.6, 4.5, 5.8], "RPBE": [3.0, 4.8, 6.1], "range": [2.0, 1.6, 1.4], "range_without_RPBE": [1.6, 1.3, 1.1]}}, "backward": {"rev-vdW-DF2_zero_point_change_to_the_top_eV": -0.11, "rev-vdW-DF2_prefactor_over_the_top_at_300_°C_per_s": "9.3e+12", "log10_rate_constant_per_s": {"rev-vdW-DF2": [1.3, 3.3, 4.8], "r²SCAN+rVV10": [-0.7, 1.7, 3.4], "optB88-vdW": [2.3, 4.2, 5.5], "RPBE": [2.8, 4.6, 5.8], "range": [3.5, 2.9, 2.4], "range_without_RPBE": [3.0, 2.5, 2.1]}}}, "in_rev-vdW-DF2": {"apart": {"CH2CHCHCH*": "C to 3 Ru; C to 1 Ru (×2); C to 2 Ru", "O*": "O to 3 Ru", "CH2CHCHC*": "C to 4 Ru; C to 1 Ru (×2); C to 2 Ru; H to 1 Ru", "OH*": "O to 3 Ru"}, "along_the_path": {"before": {"eV_against_the_top_on_the_structures_mesh": -1.01, "parting_C1–H2_Å": 1.15, "forming_H2–O10_Å": 3.57, "bonded": "C to 3 Ru; C to 1 Ru (×3); O to 3 Ru"}, "top": {"eV_against_the_top_on_the_structures_mesh": 0.0, "parting_C1–H2_Å": 1.32, "forming_H2–O10_Å": 1.37, "bonded": "C to 3 Ru; C to 1 Ru (×3); O to 2 Ru"}, "after": {"eV_against_the_top_on_the_structures_mesh": -0.69, "parting_C1–H2_Å": 2.2, "forming_H2–O10_Å": 0.98, "bonded": "C to 3 Ru; C to 1 Ru (×3); O to 2 Ru"}}, "at_the_top": {"bonds_to_the_slab_Å": {"C1–Ru(s)": [2.03, 2.15, 2.2], "C3–Ru(s)": [2.18], "C5–Ru(s)": [2.5], "C7–Ru(s)": [2.16], "O10–Ru(s)": [1.98, 1.98]}, "own_bonds_Å": {"C1–H2": 1.32, "C1–C3": 1.44, "C3–C5": 1.45, "C5–C7": 1.43}, "bader_charge_e": -1.23, "bader_charges_e": {"C1": -0.57, "C3": -0.1, "C5": -0.09, "C7": -0.15, "O10": -0.89}, "work_function_eV": {"clean": 5.2, "with_it": 4.7}, "d_band_centre_of_the_bonded_atoms_when_clean_eV": -1.38, "largest_move_of_a_slab_atom_Å": 0.12, "wavenumbers_cm-1": "1396i 83 145 226 239 344 362 379 410 477 504 523 623 693 773 826 852 901 940 1047 1120 1148 1187 1324 1358 1411 2983 3022 3052 3072", "structure_Å": "C1 0.00 0.00 1.23; H2 -1.28 -0.22 1.49; C3 1.13 0.11 2.11; H4 1.41 -0.72 2.77; C5 1.84 1.36 2.24; H6 2.84 1.29 2.68; C7 1.24 2.66 2.16; H8 0.15 2.72 2.27; H9 1.78 3.48 2.65; O10 -2.64 -0.13 1.42; Ru(s) -0.41 1.24 -0.34; Ru(s) -0.40 -1.50 -0.26; Ru(s) 1.87 -0.14 0.08; Ru(s) 1.87 2.63 0.09; Ru(s) -3.04 1.29 0.09; Ru(s) -3.05 -1.53 0.08"}}, "run_times": ["a search for a fragment's poses with the learned potential PET-MAD (65 atoms): 235 s on 16 vCPUs (AMD EPYC).", "a search for a step's saddles with the learned potential PET-MAD (66 atoms): 1,421 s on 16 vCPUs (AMD EPYC).", "rev-vdW-DF2 search for a saddle and its ends in our DFT code, with the learned potential PET-MAD choosing the steps (66 atoms): 619 s on 16 vCPUs (Intel Xeon).", "rev-vdW-DF2 relaxation of a slab in our DFT code (56 atoms): 27 s on 16 vCPUs (AMD EPYC).", "rev-vdW-DF2 single point on a slab in our DFT code, with a search for lower electronic states, 3 runs (56 to 66 atoms): 19 to 271 s each on 16 vCPUs (AMD EPYC).", "r²SCAN+rVV10 single point on a slab in our DFT code, with a search for lower electronic states, 2 runs (56 to 66 atoms): 134 to 139 s each on 16 vCPUs (AMD EPYC).", "optB88-vdW single point on a slab in our DFT code, with a search for lower electronic states, 2 runs (56 to 66 atoms): 45 to 57 s each on 16 vCPUs (AMD EPYC).", "RPBE single point on a slab in our DFT code, with a search for lower electronic states, 2 runs (56 to 66 atoms): 65 to 103 s each on 16 vCPUs (Intel Xeon).", "searches for saddles and their ends with a learned potential, and not DFT (66 atoms): 19 s on one shared H100.", "rev-vdW-DF2 force constants of an adsorbate by finite differences in our DFT code, 2 runs (66 atoms): 317 to 1,078 s each on 16 vCPUs (AMD EPYC, Intel Xeon)."]}